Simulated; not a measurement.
{"formula": "Ta4AlC3", "space_group": "P6_3/mmc", "property": "the thermal expansion, the Grüneisen parameter, and the volume and bulk modulus when warm", "method": {"name": "quasi-harmonic phonons, starting from the crystal as relaxed in r²SCAN", "program": "The DFT code; the learned potential PET-OMAD; the learned potential PET-MAD; the learned potential PET-OMat", "settings": {"functional": "PBEsol", "axes": false}, "run_in": "PBEsol", "by_quantity": ["bulk modulus: PBEsol, Reuss's bound at 300 K, on the crystal relaxed again in that", "Grüneisen parameter: PBEsol, quasi-harmonic to first order, at 300 K, on the crystal relaxed again in that", "heat capacity: PBEsol, quasi-harmonic to first order, at constant pressure, with the electrons' part, if any, at 300 K, on the crystal relaxed again in that", "linear thermal expansion: PBEsol, quasi-harmonic to first order, at 300 K, on the crystal relaxed again in that; a mean over directions", "mean linear thermal expansion: PBEsol, quasi-harmonic to first order, on the crystal relaxed again in that; a mean over directions"], "in_general": "Phonons at a few wavevectors are calculated with the crystal pulled and pushed, after relaxing it in the chosen functional. Grüneisen's relation gives the expansion, at the volume of 0 K. Further anharmonicity and magnetic disorder are left out. For 50 simple crystals at 300 K, PBEsol and r²SCAN were typically 5–10% off measurement, and one time in ten a quarter off (Adachi, 2009; Corruccini and Gniewek, 1961; others). The DFT code gives the forces and stresses. Our own scripts take the compliance and the phonons by finite differences, and sum over the modes. Learned potentials, on structures that they relaxed, usually guide the choice of wavevectors and swelling.", "caveats": ["Learned potentials only chose its wavevectors and screened its stability.", "This first-order formula was chosen here over the full quasi-harmonic one because it matched measured expansions better, and this crystal may have been among those compared.", "Two forms have this group. This is β, with some Ta in trigonal prisms of C, and α is calculated apart."]}, "values": {"mean_linear_thermal_expansion_at_300_K_by_PBEsol_in_10⁻⁶/K": 5.8, "mean_linear_thermal_expansion_from_300_to_1000_K_by_PBEsol_in_10⁻⁶/K": 6.8, "mean_Grüneisen_parameter_at_300_K_by_PBEsol": 1.67, "thermal_pressure_coefficient_at_300_K_by_PBEsol_in_MPa/K": 4.27, "Reuss_bulk_modulus_at_300_K_by_PBEsol_in_GPa": "242.1 (and 249.9 at 0 K without vibrations)", "heat_capacity_at_constant_pressure_at_300_K_by_PBEsol_in_J/(K·mol_of_atoms)": 19.6, "volume_at_300_K_with_vibrations_by_PBEsol_in_Å³_per_atom": "12.65 (and 12.55 without them)", "mean_linear_thermal_expansion_at_300_K_in_the_full_quasi-harmonic_approximation_by_PBEsol_in_10⁻⁶/K": 6.0, "share_of_the_positive_part_of_the_expansion_at_300_K_that_modes_with_a_negative_Grüneisen_parameter_cancel_by_PBEsol_in_%": 0}, "structure": {"cell": {"a": 3.089, "c": 24.614}, "sites": [["Ta", "4f", "1/3", "2/3", 0.0547], ["Ta", "4f", "1/3", "2/3", 0.6593], ["Al", "2c", "1/3", "2/3", 0.25], ["C", "2a", 0, 0, 0], ["C", "4e", 0, 0, 0.1104]], "relaxed_in": "r²SCAN", "starting_structure": "a calculated one from the Materials Project"}, "notes_on_the_results": {"notes": ["Thermal expansion, quasi-harmonic to first order, in the DFT code with PBEsol, after relaxing the crystal again in that method, to 12.55 Å³ per atom. The phonons are frozen waves at 2 special wavevectors, in supercells of up to 64 atoms, with the crystal pulled and pushed by up to 0.8%. As a check, a set that samples the zone more coarsely (one special wavevector, in a supercell of 32 atoms) gives a mean coefficient of 5.6 × 10⁻⁶/K and a mean Grüneisen parameter of 1.61. Both sets were chosen by the learned potentials PET-OMAD and PET-MAD, which give 6.8 and 5.9 × 10⁻⁶/K for the mean coefficient, on structures that the potentials relaxed and DFT didn't.", "At 300 K the mean linear coefficient is 5.8 × 10⁻⁶/K. The mean coefficient is 3.1 at 100 K, 4.9 at 200 K, 6.3 at 400 K, 6.7 at 500 K, 7.0 at 700 K, 7.2 at 1000 K and 7.3 at 1300 K, and averages 6.8 from 300 to 1000 K. The modes and the stiffness are kept as at 0 K, so a real crystal's coefficient usually rises further when hot.", "At 300 K the coefficient is the mean Grüneisen parameter, 1.67, times the heat capacity, 2.56 J/(K cm³), over three times the bulk modulus, 245.2 GPa by Reuss's bound, all at the volume that zero-point motion gives at 0 K. The first two multiply to the thermal pressure coefficient, by which the pressure rises at fixed volume: 4.27 MPa/K. The full quasi-harmonic approximation, which lets the crystal soften as it swells and here, as a simplification, takes each frequency as a straight line in the strain, gives 6.0 × 10⁻⁶/K, which is no surer.", "The lowest third of the modes, at 121 cm⁻¹ on average and with 96% of their kinetic energy on Ta, have a Grüneisen parameter of 1.58, and add 2.3 × 10⁻⁶/K to the mean coefficient. For the middle third (261 cm⁻¹, 53% on Ta) those are 1.99 and 2.6, and for the highest (645 cm⁻¹, 99% on C) 1.28 and 0.9. In the coarser set of wavevectors the parameters differ from these by up to 0.13, and the frequencies by up to 17%. The electrons add 0.1 × 10⁻⁶/K to the mean coefficient. No mode at these wavevectors has a negative Grüneisen parameter.", "Zero-point motion changes the static crystal's volume by +0.49%, and warming to 300 K by a further +0.33%, which makes 12.65 Å³ per atom. That takes the bulk modulus from the static crystal's 249.9 GPa to 242.1. The heat capacity at 300 K is 19.4 J/(K·mol of atoms) at constant volume, and 19.6 at constant pressure. Of each, 0.2 is the electrons'.", "The calculated modes' frequencies follow, in cm⁻¹ at the volume of 0 K, with each one's Grüneisen parameter under an even pressure in brackets. At q = (0, 0, 1/4), which stands for 25.0% of the zone: 2 × 11 (1.91), 19 (1.80), 2 × 33 (1.97), 2 × 54 (2.06), 54 (2.04), 2 × 68 (2.26), 2 × 101 (1.64), 102 (1.27), 2 × 106 (1.83), 122 (1.63), 2 × 127 (1.77), 2 × 129 (1.82), 167 (1.20), 178 (1.39), 2 × 181 (2.67), 2 × 181 (2.66), 199 (1.27), 204 (1.34), 339 (2.95), 339 (2.93), 4 × 569 (1.53), 570 (1.70), 571 (1.71), 4 × 636 (1.15), 4 × 647 (1.16), 656 (1.39), 657 (1.38), 721 (1.22), 722 (1.22). At q = (1/2, 0, 1/4), which stands for 75.0% of the zone: 127 (1.13), 129 (1.87), 130 (2.10), 132 (1.35), 133 (1.10), 134 (1.08), 139 (1.45), 141 (1.73), 141 (1.72), 147 (1.33), 152 (1.44), 152 (1.24), 154 (1.29), 155 (1.29), 155 (1.63), 156 (1.64), 160 (1.57), 165 (1.67), 2 × 186 (2.94), 188 (1.50), 189 (1.51), 199 (1.56), 202 (1.62), 207 (1.73), 208 (1.77), 275 (2.26), 276 (2.26), 340 (2.69), 341 (2.69), 582 (1.64), 583 (1.63), 2 × 587 (1.41), 2 × 615 (1.38), 637 (1.38), 638 (1.39), 2 × 647 (1.12), 651 (1.15), 652 (1.14), 655 (1.24), 656 (1.24), 665 (1.22), 666 (1.22), 2 × 715 (1.19). Here q is in the reciprocal axes of the conventional cell.", "In DFT the crystal is stable at the wavevectors that were calculated, near the volume that zero-point motion gives it, and hasn't been tested elsewhere. The electrons are smeared by 0.25 eV, which can hide an instability that comes from states near the Fermi level. The crystal is stable throughout the zone in the learned potentials PET-OMAD, PET-MAD and PET-OMat, on structures that the potentials relaxed and DFT didn't. Left out are defects, melting and other changes of phase, and any anharmonicity beyond the modes' shift with strain."]}, "run_times": {"this_calculation": ["PBEsol single point, 16 runs (16 atoms): from 4 s (64 k-points) to 13 s (288 k-points) on 4 vCPUs (Intel Xeon), summing to 2.9 min.", "PBEsol single point, 42 runs: from 8 s (32 atoms, 64 k-points) to 4.0 min (64 atoms, 121 k-points, 527 eV cutoff) on 16 vCPUs, summing to 37 min.", "PBEsol relaxation, 2 runs (16 atoms, 6 steps): 14 s (512 k-points) and 17 s (288 k-points) on 16 vCPUs.", "The learned potential PET-OMAD, relaxation, and quasi-harmonic phonons in supercells (16-atom unit cell): 3.3 min on 4 vCPUs (AMD EPYC).", "The learned potential PET-MAD, relaxation, and quasi-harmonic phonons in supercells (16-atom unit cell): 5.5 min on 4 vCPUs (AMD EPYC).", "The learned potential PET-OMat, relaxation, and quasi-harmonic phonons in supercells (16-atom unit cell): 3.2 min on 4 vCPUs (AMD EPYC).", "Together these used 11 vCPU-hours."]}}